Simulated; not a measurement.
{"formula": "CoGe(BO3)2", "space_group": "R-3", "property": "magnetic ground state among collinear orders", "method": {"name": "r²SCAN+U (U = 2.3 eV on Co)", "program": "dft", "known_error": "On oxides and halides with a U in our tests, it told rightly whether a magnet has a net moment or is an antiferromagnet in 158 of 184, missed measured ordered moments by 0.3 μB on average, and gave an order to 10 of 11 that really have none. Its competing phases and elements may have used one too. Put on one zero, their energies agreed within 0.13 meV per atom in nine of ten, but about one magnetic run in fifty ended in another state."}, "notes": ["The moments are spins alone, and a site's is that within a sphere whose radius is about 0.4 of its atom's shortest bond.", "In our tests on oxides, the gap in r²SCAN with a U missed measured ones by 0.5 eV on average, and was about as often too wide as too narrow."], "caution": "Some of these results are doubtful; see the notes after them.", "structure": {"cell": {"a": 4.59, "c": 14.389}, "sites": [["Co", "3a", 0, 0, 0], ["Ge", "3b", 0, 0, 0.5], ["B", "6c", 0, 0, 0.2421], ["O", "18f", 0.0243, 0.3111, 0.2439]], "relaxed_in": "r²SCAN+U (U = 2.3 eV on Co)", "starting_structure": "a calculated one from the Alexandria database"}, "values": {"magnetic_order": "ferromagnetic", "kind_of_order_is_decided_in_this_method": false, "net_moment_μB_per_formula_unit": 3.0, "magnetisation_T": 0.4, "site_moments_μB": {"Co": 2.66}, "list_of_orders": [{"order": "spins opposed in none of the Co–Co pairs at 4.59 Å and all at 5.48 Å", "energy_meV_per_magnetic_atom": 0.0}, {"order": "parallel spins", "energy_meV_per_magnetic_atom": 0}, {"order": "spins opposed in 2/3 of the Co–Co pairs at 4.59 Å and 1/3 at 5.48 Å", "energy_meV_per_magnetic_atom": 0.2}, {"order": "spins opposed in 2/3 of the Co–Co pairs at 4.59 Å and 2/3 at 5.48 Å", "energy_meV_per_magnetic_atom": 0.2}]}, "ground_state": {"method": "r²SCAN+U", "program": "dft", "energy_above_hull_meV_per_atom": 12}, "notes_on_the_results": {"notes": ["By their coarse meshes of k-points, the list's energies can be several meV off.", "The lowest orders that were compared lie within 1 meV per magnetic atom of each other, so in this method the crystal would order only below about 10 K, if at all, unless other pairs of spins couple more strongly.", "The magnetic order is undecided, since the lowest states are too close to rank with confidence. One of them has opposed spins and no net moment, and the values are for another.", "This is the lowest state found from five collinear starts. The list's distances and energies, per Co, are from rougher runs with fewer k-points, on the structure relaxed from parallel spins. With the full k-points, and relaxed only where that promised a gain, the best other state lies within 0.1 meV per Co of it. In the rougher runs, an opposed order at +0.2 meV per Co has a gap in r²SCAN+U that is 0.07 eV narrower than parallel spins'. The list leaves out the state without moments, which lies at +2707.", "The electrons with a U may settle in several states, and this is the lowest that a search found in this cell."]}}